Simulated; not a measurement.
{"formula": "POF", "space_group": "Pna2_1", "property": "orbital make-up of the electronic states", "method": {"name": "r²SCAN+rVV10, with Löwdin's projections of the states", "program": "our DFT code", "known_error": "In our tests on 61 crystals, our DFT code and VASP agreed within 0.05 eV on a centre and 1 point on a share nine times in ten, but another choice of orbitals often changes a share by 10 to 60% of itself, and typically moves a centre by 0.1 eV, or by 0.3 for an early metal's d and 0.7 for a metal's p."}, "notes": ["Our DFT code projects the states on free atoms' orbitals, made orthogonal by Löwdin's method, and our own script averages over energy, so counts and shares are approximate.", "A shell's centre is the mean energy of the middle 80% of its filled states, over all its element's atoms, and its marks are the means around their 10% and 90% points. Its count includes its share of the bonds, so a formally empty shell has one too.", "What a shell has below the lowest energy that is counted, as in the 2s bands of N, O and F, is left out, so its count can be short.", "Energies are from the valence-band top, and states are counted down to −12 eV. A shell may have gaps between its marks, so its centre is a mean and needn't be a level. Weight in a distant band can pull a mark far out, and the centre too.", "The shares of the highest filled and the lowest empty state are means over any states that are degenerate with them. Those within 0.3 eV can differ, since a flatter band nearby can outweigh that state.", "The rest of the states lies in shells that aren't named, such as most elements' outer s, or in no orbital, as between the atoms.", "The remaining notes are on the crystal's structure and ground state.", "The gap in r²SCAN+rVV10 is typically 20 to 30% too narrow, by our tests."], "caution": "The crystal's structure or ground state is in some doubt; see the notes after the results.", "values": {"filled_shells": {"P 3p": {"electrons_per_atom": 1.7, "centre_eV": -4.73, "lower_mark_eV": -9.1, "upper_mark_eV": -0.9}, "O 2p": {"electrons_per_atom": 4.6, "centre_eV": -5.15, "lower_mark_eV": -9.4, "upper_mark_eV": -2.6}, "F 2p": {"electrons_per_atom": 5.4, "centre_eV": -6.16, "lower_mark_eV": -8.5, "upper_mark_eV": -3.9}}, "shares_within_0.3_eV_of_the_valence_band_top_percent": {"P 3p": 37, "O 2p": 26, "F 2p": 7, "the rest": 30}, "shares_within_0.3_eV_of_the_conduction_band_bottom_percent": {"P 3p": 71, "F 2p": 4, "O 2p": 2, "the rest": 24}, "shares_of_the_highest_filled_state_percent": {"P 3p": 36, "O 2p": 26, "F 2p": 8, "the rest": 31}, "shares_of_the_lowest_empty_state_percent": {"P 3p": 72, "F 2p": 3, "O 2p": 1, "the rest": 23}}, "structure": {"cell": {"a": 4.985, "b": 8.974, "c": 4.238}, "sites": [["P", "4a", 0.2049, 0.0238, 0], ["O", "4a", 0.0604, 0.9326, 0.2807], ["F", "4a", 0.222, 0.1824, 0.1634]], "relaxed_in": "r²SCAN+rVV10", "starting_structure": "a calculated one from the Alexandria database"}, "ground_state": {"method": "r²SCAN+rVV10", "program": "our DFT code", "energy_above_hull_meV_per_atom": 136, "magnetic_order": "none"}, "notes_on_the_results": {"notes": ["The remaining notes are on the crystal's structure and ground state.", "The crystal's relaxation moved far from the starting structure."]}, "run_times": {"this_property": ["Our DFT code, r²SCAN+rVV10 single point with density of states (12 atoms, 90 k-points, 1,001-point k-mesh for the density of states): 19 s on 16 vCPUs (AMD EPYC)."]}}